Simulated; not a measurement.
{"subject": "A step of wet etching: the Si–H bond of Si(SiH₃)₃–H, attacked in water by HF₂⁻, with 3 further water molecules", "context": "The cluster is a free molecule that stands for one site of silicon, with no lattice to hold it. The etchant is met in buffered and dilute HF. Clusters and etchants are crossed systematically, so this needn't be a workable etch, and one step's rate isn't a film's etch rate.", "cluster_smiles": "[SiH3][Si:1]([SiH3])([SiH3])[H:2]", "etchant_smiles": "[F-:3].F", "numbered_atoms": "1 is the centre, 2 leaves it, and 3 or an atom like it attacks. Protons on N, O, S and halogens are free to move, so the names are of the starting forms.", "total_charge": -1, "method": {"search": "A learned potential (OrbMol-v2), with a correction for the solvent that we fitted to DFT, searched at random for the complexes, intermediates and saddles, with protons passing directly or by way of the other molecules. It kept only paths on which the named etchant breaks the named bond, though a water may bind the centre too, and which leave the cluster's other bonds whole. So an attack by another of the molecules, on another bond or on a capping group may be faster. Most of that search ran on a quicker network that we taught to copy the potential, which then refined the lowest. All structures are closed shells, so no path by way of radicals, or of the solid's own electrons and holes, was searched.", "structures_and_vibrations": "B3LYP-D4 in PySCF, in a C-PCM continuum of water with SMD's radii (but at least 2 Å for metals), then converged the lowest candidates, followed each saddle downhill to both its ends by relaxations in short steps, and gave the vibrations, by differences of its forces. Its basis is def2-SVP on H to F, and def2-TZVP on heavier atoms without the main groups' f functions, with diffuse functions on N, chalcogens and halogens. Every structure, vibration and energy here is from DFT or beyond. ", "energies": "Final energies are single points by PySCF, in the def2-TZVPD basis with density fitting, in SMD's continuum of water at 25 °C, with SMD18's radii for Br and I and at least 2 Å for each metal. Elements past Kr have def2's scalar-relativistic core potentials, and there is no other relativity, no spin–orbit coupling and no counterpoise correction. The second continuum is C-PCM, with 1.2 times the van der Waals radii (1.32 Å for H, and at least 2.4 Å for metals) and no surface tensions. The values in a vacuum are on the same structures. There most ions with two or more negative charges don't bind their last electrons, which only the basis holds in. CCSD(T) is a composite estimate of its basis limit in a vacuum, with ωB97M-V's solvation energy added: Hartree–Fock in quadruple zeta, MP2's correlation extrapolated from triple and quadruple zeta (both by PySCF), and Psi4's DLPNO-CCSD(T) less its local MP2 in triple zeta, with its normal cut-offs, but for a tight one on pairs and looser ones on triples. The bases are jun-cc-pV(n+d)Z for H, B to F and Al to Cl, cc-pwCVnZ for the d block, and aug-cc-pwCVnZ less its highest diffuse shell for the heavier p block, with core potentials from Cu on. The d block's outer cores and the heavier p block's d shells are correlated, and other cores are frozen. On 14 small reactions of ours, the local approximation was 0.014 eV (0.6% of their mean size) from canonical CCSD(T) on average, and at most 0.04 eV (3%), and bound every complex a little too weakly.", "charges_and_bond_orders": "Charges, Wiberg's bond orders (both in intrinsic atomic orbitals) and frontier levels are ωB97M-V's in SMD. Atoms are numbered by their lines in that point's own structure, and angles are in degrees.", "free_energies": "A free energy adds to each method's energy the zero-point and thermal terms of a rigid rotor and harmonic oscillator, with Grimme's free-rotor entropy for soft modes, at 1 mol/L. Each state is the lowest arrangement that was found for it, with no symmetry number or entropy of conformers, so values are for one bond. Changes of conformer and of hydrogen bonds, the moves of protons away from an intermediate's centre or within the reactants' and products' complexes, and a metal's uptake of water are all taken to be fast.", "barriers_and_rates": "The barrier is the largest rise in free energy along the path, from the separate reactants, their complex, or any intermediate that is reached before that rise's top. B3LYP-D4, with estimated thermal terms, judges which minima off the path are so reached. But where such a minimum seemed deep enough to raise the barrier, and its way in lay within about 30 kJ/mol of that top, ωB97M-V at 25 °C settles it for all methods. Every method's barrier is along the path that is lowest by ωB97M-V, which needn't be its own lowest. Rates are Eyring's, with no tunnelling or recrossing. The continuum is that of pure water at 25 °C at every temperature, which is a rough stand-in for a hot or concentrated bath, and its own entropy is counted in the energy. Bringing molecules together costs a gas's entropy here, so a barrier from the separate reactants probably grows too fast with temperature, by roughly 15 kJ/mol in 100 K, and these rates give no reliable activation energy."}, "known_errors": "These calculations missed their check against measurements, in every method. On 31 measured rates of molecules in water, ωB97M-V's barriers are 13 kJ/mol (17%) off on average, which is over a hundredfold in rate. It orders 49 of 53 clearly different pairs of molecules' rates rightly, but its differences are about as far off as the measured ones are large. Against 19 etch rates of Si, Ge and their compounds, each taken as one site's barrier, it's 27 kJ/mol (30%) off, and orders only 16 of 21 clear pairs rightly, so it doesn't predict selectivities. Its 22 activation energies are 30 kJ/mol (51%) too low on average. No molecule tested an oxidation, fluoride's attack on Si, or any bond of Si or Ge but Si–O, and nothing tested HfO₂, ZrO₂, a low-k film or any III–V compound but AlN. For Si–Si and Si–H bonds, ωB97M-V's barriers are 4 kJ/mol (5%) off on average against five etch rates of silicon, in baths with no oxidant. In our own tests, three new searches in place of the one, with an earlier and less thorough way of following them up, moved 102 barriers by 4 kJ/mol (6%) on average, 13 of them by over 10, and by at most 26. Converging and vibrating the structures again in a triple-zeta basis on every atom moved 21 smaller cases' barriers by 1.2 kJ/mol (1.4%) on average, and by at most 4. The forces leave out the grid's response. Adding it, on a finer grid, moved 34 structures' free energies by 0.3 kJ/mol on average (0.4% of a typical barrier), and by at most 3.", "separate_reactants": {"about": "The zero of every level is the cluster alone at 1 mol/L, and the etchant together with its waters at 1 mol/L, each in the continuum. The etchant's waters are arranged as in a further search, for forms with fewer hydrogen bonds, whose softer vibrations lower the free energy. ", "cluster": {"centre": "Si2", "centre's_charge": -0.0, "centre's_neighbours": [{"atoms": "Si2–H8", "group": "H, which leaves", "length_ang": 1.491, "bond_order": 0.96, "charge": -0.09}, {"atoms": "Si2–Si1", "group": "SiH₃", "length_ang": 2.346, "bond_order": 1.0, "charge": 0.41, "angle_from_the_leaving_atom": 109}, {"atoms": "Si2–Si3", "group": "SiH₃", "length_ang": 2.346, "bond_order": 1.0, "charge": 0.41, "angle_from_the_leaving_atom": 109}, {"atoms": "Si2–Si4", "group": "SiH₃", "length_ang": 2.346, "bond_order": 1.0, "charge": 0.41, "angle_from_the_leaving_atom": 109}], "highest_filled_eV": -9.767, "lowest_empty_eV": 1.078}, "etchant_with_its_waters": {"molecules": "HF₂⁻ + 3 H₂O", "highest_filled_eV": -11.33, "imaginary_modes_counted_as_real_per_cm": ["52i"]}}, "mechanism": "associative: the centre takes a new group, and the bond breaks afterwards", "lowest_path_found": [{"point": "the reactants' complex", "molecules": "Si₄H₁₀ + HF₂⁻ + 3 H₂O", "free_energy_at_25_C_kJ_per_mol": {"ωB97M-V": 37.7, "PBE0-D3(BJ)": 35.7, "r²SCAN-D4": 33.5, "LC-ωPBE-D3(BJ)": 38.2, "CCSD(T)": 43.9, "ωB97M-V in C-PCM": 39.6}, "energy_without_thermal_terms_by_ωB97M-V_kJ_per_mol": -25.0, "centre": "Si2", "centre's_charge": -0.0, "centre's_neighbours": [{"atoms": "Si2–H5", "group": "H, which leaves", "length_ang": 1.485, "bond_order": 0.96, "charge": -0.09}, {"atoms": "Si2–Si1", "group": "SiH₃", "length_ang": 2.345, "bond_order": 1.0, "charge": 0.4, "angle_from_the_leaving_atom": 110}, {"atoms": "Si2–Si3", "group": "SiH₃", "length_ang": 2.345, "bond_order": 1.0, "charge": 0.41, "angle_from_the_leaving_atom": 110}, {"atoms": "Si2–Si4", "group": "SiH₃", "length_ang": 2.346, "bond_order": 1.0, "charge": 0.41, "angle_from_the_leaving_atom": 109}]}, {"point": "saddle 1", "what": "Between the two ends of its descents, Si2–F6 forms, H20 moves from O8 to F7 and H22 moves from F6 to O8.", "unstable_mode_per_cm": "139i", "that_mode_mostly_changes": ["Si2–F6", "O8–H20", "F7–H20", "F6–H22"], "free_energy_at_25_C_kJ_per_mol": {"ωB97M-V": 80.6, "PBE0-D3(BJ)": 80.6, "r²SCAN-D4": 73.4, "LC-ωPBE-D3(BJ)": 87.6, "CCSD(T)": 98.6, "ωB97M-V in C-PCM": 78.2}, "energy_without_thermal_terms_by_ωB97M-V_kJ_per_mol": 11.9, "centre": "Si2", "centre's_charge": 0.25, "centre's_neighbours": [{"atoms": "Si2–H5", "group": "H, which leaves", "length_ang": 1.487, "bond_order": 0.92, "charge": -0.13}, {"atoms": "Si2–Si1", "group": "SiH₃", "length_ang": 2.339, "bond_order": 0.98, "charge": 0.37, "angle_from_the_leaving_atom": 120}, {"atoms": "Si2–Si3", "group": "SiH₃", "length_ang": 2.431, "bond_order": 0.87, "charge": 0.23, "angle_from_the_leaving_atom": 95}, {"atoms": "Si2–Si4", "group": "SiH₃", "length_ang": 2.339, "bond_order": 0.98, "charge": 0.37, "angle_from_the_leaving_atom": 120}, {"atoms": "Si2–F6", "group": "F", "length_ang": 2.11, "bond_order": 0.17, "charge": -0.7, "hydrogen_bonds_accepted": 1, "angle_from_the_leaving_atom": 81}], "other_changing_bonds": [{"atoms": "F6–H22", "length_ang": 1.473, "bond_order": 0.18}, {"atoms": "F7–H20", "length_ang": 1.141, "bond_order": 0.41}, {"atoms": "O8–H20", "length_ang": 1.21, "bond_order": 0.42}, {"atoms": "O8–H22", "length_ang": 1.022, "bond_order": 0.66}]}, {"point": "intermediate 1", "what": "an adduct", "molecules": "Si₄H₁₀F⁻ + HF + 3 H₂O", "free_energy_at_25_C_kJ_per_mol": {"ωB97M-V": 72.0, "PBE0-D3(BJ)": 73.2, "r²SCAN-D4": 67.0, "LC-ωPBE-D3(BJ)": 82.5, "CCSD(T)": 88.3, "ωB97M-V in C-PCM": 69.2}, "energy_without_thermal_terms_by_ωB97M-V_kJ_per_mol": 4.1, "centre": "Si2", "centre's_charge": 0.34, "centre's_neighbours": [{"atoms": "Si2–H5", "group": "H, which leaves", "length_ang": 1.492, "bond_order": 0.9, "charge": -0.14}, {"atoms": "Si2–Si1", "group": "SiH₃", "length_ang": 2.342, "bond_order": 0.97, "charge": 0.34, "angle_from_the_leaving_atom": 121}, {"atoms": "Si2–Si3", "group": "SiH₃", "length_ang": 2.476, "bond_order": 0.81, "charge": 0.18, "angle_from_the_leaving_atom": 90}, {"atoms": "Si2–Si4", "group": "SiH₃", "length_ang": 2.342, "bond_order": 0.97, "charge": 0.34, "angle_from_the_leaving_atom": 121}, {"atoms": "Si2–F6", "group": "F", "length_ang": 1.927, "bond_order": 0.25, "charge": -0.68, "hydrogen_bonds_accepted": 1, "angle_from_the_leaving_atom": 86}], "imaginary_modes_counted_as_real_per_cm": ["5i"]}, {"point": "saddle 2", "what": "Between the two ends of its descents, Si2–H5 breaks and H20 moves from F7 to H5.", "unstable_mode_per_cm": "335i", "that_mode_mostly_changes": ["F7–H20", "H5–H20", "Si2–H5"], "free_energy_at_25_C_kJ_per_mol": {"ωB97M-V": 93.2, "PBE0-D3(BJ)": 92.4, "r²SCAN-D4": 82.2, "LC-ωPBE-D3(BJ)": 98.9, "CCSD(T)": 108.0, "ωB97M-V in C-PCM": 96.6}, "energy_without_thermal_terms_by_ωB97M-V_kJ_per_mol": 41.3, "centre": "Si2", "centre's_charge": 0.43, "centre's_neighbours": [{"atoms": "Si2–H5", "group": "H₂, which leaves", "length_ang": 1.927, "bond_order": 0.26, "charge": -0.27}, {"atoms": "Si2–Si1", "group": "SiH₃", "length_ang": 2.34, "bond_order": 0.97, "charge": 0.39, "angle_from_the_leaving_atom": 76}, {"atoms": "Si2–Si3", "group": "SiH₃", "length_ang": 2.34, "bond_order": 0.97, "charge": 0.4, "angle_from_the_leaving_atom": 79}, {"atoms": "Si2–Si4", "group": "SiH₃", "length_ang": 2.341, "bond_order": 0.97, "charge": 0.38, "angle_from_the_leaving_atom": 80}, {"atoms": "Si2–F6", "group": "F", "length_ang": 1.73, "bond_order": 0.45, "charge": -0.62, "hydrogen_bonds_accepted": 1, "angle_from_the_leaving_atom": 178}], "other_changing_bonds": [{"atoms": "H5–H20", "length_ang": 0.98, "bond_order": 0.46}, {"atoms": "F7–H20", "length_ang": 1.188, "bond_order": 0.36}]}, {"point": "the products' complex", "molecules": "Si₄H₉F₂⁻ + H₂ + 3 H₂O", "free_energy_at_25_C_kJ_per_mol": {"ωB97M-V": -23.4, "PBE0-D3(BJ)": -0.4, "r²SCAN-D4": -17.7, "LC-ωPBE-D3(BJ)": -8.5, "CCSD(T)": -9.2, "ωB97M-V in C-PCM": -24.4}, "energy_without_thermal_terms_by_ωB97M-V_kJ_per_mol": -74.2, "centre": "Si2", "centre's_charge": 0.6, "centre's_neighbours": [{"atoms": "Si2–H5", "group": "H₂, which leaves", "length_ang": 3.631, "bond_order": 0, "charge": 0.0}, {"atoms": "Si2–Si1", "group": "SiH₃", "length_ang": 2.345, "bond_order": 0.96, "charge": 0.38}, {"atoms": "Si2–Si3", "group": "SiH₃", "length_ang": 2.344, "bond_order": 0.96, "charge": 0.37}, {"atoms": "Si2–Si4", "group": "SiH₃", "length_ang": 2.345, "bond_order": 0.96, "charge": 0.37}, {"atoms": "Si2–F6", "group": "F", "length_ang": 1.731, "bond_order": 0.46, "charge": -0.66, "hydrogen_bonds_accepted": 0}, {"atoms": "Si2–F7", "group": "F", "length_ang": 2.072, "bond_order": 0.24, "charge": -0.65, "hydrogen_bonds_accepted": 2}]}], "barrier": {"at_25_C_kJ_per_mol": {"ωB97M-V": 93.2, "PBE0-D3(BJ)": 92.4, "r²SCAN-D4": 82.2, "LC-ωPBE-D3(BJ)": 98.9, "CCSD(T)": 108.0, "ωB97M-V in C-PCM": 96.6}, "range_over_the_methods_kJ_per_mol": 25.8, "that_range_as_percent_of_ωB97M-V's_barrier": 28, "by_ωB97M-V_it_runs": "from the separate reactants to saddle 2", "its_parts_by_ωB97M-V_kJ_per_mol": {"energy_in_a_vacuum": 11.9, "the_continuum": 29.4, "zero_point_energy": -2.7, "thermal_enthalpy": -0.1, "minus_T_times_entropy": 54.7}, "the_same_rise_by_the_structures'_B3LYP-D4_kJ_per_mol": 106.3}, "rates": [{"celsius": 25, "barrier_by_ωB97M-V_kJ_per_mol": 93.2, "log10_of_the_rate_per_second_with_1_mol_per_L_of_etchant": {"ωB97M-V": -3.5, "PBE0-D3(BJ)": -3.4, "r²SCAN-D4": -1.6, "LC-ωPBE-D3(BJ)": -4.5, "CCSD(T)": -6.1, "ωB97M-V in C-PCM": -4.1}, "log10_of_the_dilute_rate_constant_from_the_separate_reactants_by_ωB97M-V_L_per_mol_s": -3.5}, {"celsius": 80, "barrier_by_ωB97M-V_kJ_per_mol": 103.0, "log10_of_the_rate_per_second_with_1_mol_per_L_of_etchant": {"ωB97M-V": -2.4, "PBE0-D3(BJ)": -2.2, "r²SCAN-D4": -0.7, "LC-ωPBE-D3(BJ)": -3.2, "CCSD(T)": -4.6, "ωB97M-V in C-PCM": -2.9}}], "net_reaction": {"about": "That bond's reaction with the neutral reagent, between separate molecules in the continuum with no explicit water, each at 1 mol/L but for water, which is pure. Against eight measured equilibria, ωB97M-V's net reactions are 28 kJ/mol (109%) too favourable for the four in which HF replaces a borate's OH, and 6 (47%) off on average for the rest. Against the NBS tables (Wagman et al., J. Phys. Chem. Ref. Data 11, Suppl. 2, 1982), ωB97M-V in SMD hydrates a lone HF 14 kJ/mol (43%) too weakly, and a water 4 kJ/mol (16%) too strongly, which by itself makes the side with HF too high.", "smiles": "F + [SiH3][SiH]([SiH3])[SiH3] >> F[Si]([SiH3])([SiH3])[SiH3] + [H][H]", "free_energy_at_25_C_kJ_per_mol": {"ωB97M-V": -65.8, "PBE0-D3(BJ)": -56.1, "r²SCAN-D4": -70.6, "LC-ωPBE-D3(BJ)": -60.0, "CCSD(T)": -62.2, "ωB97M-V in C-PCM": -70.2}, "energy_without_thermal_terms_by_ωB97M-V_kJ_per_mol": -60.6}, "starts_in_the_search": 9957, "series": ["Si–H, with H or SiH₃ on the centre, in which what changes is the number of SiH₃ groups on the centre", "Si–H, with OH or SiH₃ on the centre, in which what changes is the number of SiH₃ groups on the centre", "Si–H, with F or SiH₃ on the centre, in which what changes is the number of SiH₃ groups on the centre", "Si–H, with SiH₃ or GeH₃ on the centre, in which what changes is the number of GeH₃ groups on the centre", "M–H with three M′H₃ groups, in which what changes is the elements M and M′", "Si–H, with SiH₃ or OSiH₃ on the centre, in which what changes is the number of OSiH₃ groups on the centre", "Si(SiH₃)₃–H with each etchant"], "structures_ang": {"the separate cluster": ["Si -0.854 -2.035 -0.219", "Si -0.554 0.232 0.304", "Si -0.176 1.452 -1.663", "Si 1.281 0.477 1.745", "H 0.366 -2.557 -0.890", "H -1.093 -2.835 1.012", "H -2.010 -2.222 -1.136", "H -1.780 0.748 0.977", "H 1.048 0.942 -2.337", "H 0.017 2.896 -1.365", "H -1.322 1.314 -2.602", "H 1.491 1.907 2.096", "H 1.077 -0.292 3.001", "H 2.510 -0.028 1.078"], "the reactants' complex": ["Si -2.162 0.470 1.397", "Si -1.014 0.261 -0.637", "Si -1.251 -1.924 -1.453", "Si -1.914 1.771 -2.191", "H 0.426 0.567 -0.439", "F 3.443 -0.100 -0.902", "F 2.313 -2.032 -0.452", "O 1.432 0.757 2.733", "O 1.106 -1.909 1.916", "O 2.657 2.009 0.520", "H -1.739 -0.575 2.365", "H -3.621 0.311 1.150", "H -1.937 1.807 2.007", "H -2.670 -2.152 -1.837", "H -0.403 -2.143 -2.654", "H -0.885 -2.928 -0.419", "H -3.357 1.478 -2.397", "H -1.785 3.173 -1.711", "H -1.223 1.661 -3.504", "H 2.941 1.241 -0.034", "H 1.293 -0.171 2.439", "H 1.847 1.202 1.961", "H 1.513 -1.981 1.017", "H 0.175 -2.146 1.791", "H 1.943 2.424 0.013", "H 2.874 -1.068 -0.680"], "saddle 1": ["Si -0.365 1.744 0.305", "Si 1.386 0.590 1.340", "Si 3.084 2.126 0.523", "Si 2.311 -1.262 0.252", "H 1.689 0.830 2.776", "F -0.041 -0.717 2.183", "F -3.720 -1.091 0.604", "O -1.548 -1.985 0.653", "O -0.949 -1.407 -1.915", "O -3.370 -0.109 -1.877", "H -0.289 3.195 0.642", "H -0.194 1.643 -1.173", "H -1.741 1.286 0.630", "H 3.034 2.398 -0.949", "H 4.490 1.669 0.772", "H 3.009 3.479 1.163", "H 1.513 -2.517 0.285", "H 2.538 -0.918 -1.182", "H 3.649 -1.573 0.832", "H -2.666 -1.522 0.664", "H -1.207 -1.812 -0.267", "H -0.939 -1.466 1.289", "H -1.787 -0.892 -2.027", "H -0.236 -0.770 -2.073", "H -4.036 -0.483 -2.474", "H -3.615 -0.438 -0.979"], "intermediate 1": ["Si -2.358 -0.896 0.769", "Si -1.592 0.110 -1.202", "Si -2.983 2.109 -0.754", "Si 0.354 1.409 -1.083", "H -2.305 -0.094 -2.496", "F -0.582 -1.460 -1.677", "F 3.434 -1.779 -0.814", "O 3.709 0.183 1.086", "O 1.248 -2.305 -0.058", "O 1.288 -0.659 2.090", "H -2.014 -0.019 1.925", "H -1.820 -2.252 1.078", "H -3.845 -1.016 0.755", "H -2.889 3.151 -1.833", "H -2.713 2.879 0.507", "H -4.455 1.814 -0.679", "H 1.640 0.712 -1.362", "H 0.273 2.558 -2.031", "H 0.459 1.997 0.283", "H 2.438 -2.028 -0.507", "H 4.466 -0.011 1.659", "H 3.745 -0.497 0.378", "H 0.550 -1.998 -0.704", "H 1.142 -1.728 0.746", "H 2.152 -0.257 1.823", "H 0.657 0.077 2.102"], "saddle 2": ["Si 0.219 2.498 -0.185", "Si -0.509 0.371 0.465", "Si -2.816 -0.009 0.358", "Si 0.874 -1.411 -0.160", "H -0.784 0.382 -1.443", "F -0.261 0.417 2.176", "F -1.478 -0.574 -3.261", "O -2.097 -3.150 -2.819", "O 2.225 0.942 3.222", "O 3.650 1.014 0.844", "H 0.771 3.287 0.953", "H 1.276 2.399 -1.225", "H -0.916 3.273 -0.758", "H -3.447 -0.075 1.707", "H -3.100 -1.294 -0.335", "H -3.486 1.080 -0.401", "H 1.674 -1.933 0.984", "H 0.057 -2.540 -0.686", "H 1.821 -0.999 -1.229", "H -1.101 -0.056 -2.260", "H -1.866 -2.204 -2.974", "H -1.574 -3.398 -2.043", "H 2.492 0.208 3.796", "H 1.314 0.722 2.940", "H 3.902 0.104 0.633", "H 3.162 0.946 1.698"], "the products' complex": ["Si 1.753 1.538 -0.100", "Si -0.402 1.029 -0.870", "Si -0.635 -0.625 -2.516", "Si -2.205 1.381 0.586", "H -3.615 1.135 -2.557", "F -0.625 2.414 -1.883", "F -0.110 -0.623 0.347", "O 0.240 -0.605 2.991", "O 1.739 -2.519 0.025", "O 2.699 -1.938 2.613", "H 2.282 2.818 -0.653", "H 2.721 0.468 -0.468", "H 1.776 1.659 1.384", "H -1.675 -1.620 -2.138", "H 0.641 -1.372 -2.702", "H -1.012 -0.068 -3.846", "H -3.091 0.186 0.649", "H -1.724 1.643 1.972", "H -3.051 2.543 0.192", "H 0.069 -0.570 2.019", "H 1.048 -1.815 0.085", "H 0.334 0.323 3.255", "H -3.865 0.483 -2.254", "H 2.320 -2.230 -0.695", "H 1.895 -1.439 2.877", "H 2.494 -2.197 1.688"]}, "run_times": ["search by a learned potential (OrbMol-v2) plus a model of solvation (26 atoms): 861 s on 32 vCPUs (AMD EPYC).", "convergence of saddles, with the descents to their ends, by B3LYP-D4 in C-PCM water, in PySCF, 3 runs (26 atoms): 500 to 1,662 s each on 8 vCPUs (AMD EPYC).", "relaxation of the lowest candidates by B3LYP-D4 in C-PCM water, in PySCF, 3 runs (26 atoms): 339 to 443 s each on 8 vCPUs (AMD EPYC).", "vibrations by B3LYP-D4 in C-PCM water, in PySCF, 7 runs (14 to 26 atoms): 98 to 708 s each on 16 vCPUs (AMD EPYC, Intel Xeon).", "search by a learned potential (OrbMol-v2) plus a model of solvation, 3 runs (12 to 14 atoms): 19 to 333 s each on 16 vCPUs (AMD EPYC).", "relaxation of the lowest candidates by B3LYP-D4 in C-PCM water, in PySCF, 5 runs (2 to 14 atoms): 12 to 105 s each on 4 vCPUs (AMD EPYC).", "vibrations by B3LYP-D4 in C-PCM water, in PySCF, 3 runs (2 to 12 atoms): 4 to 189 s each on 4 vCPUs (AMD EPYC).", "search by a learned potential (OrbMol-v2) plus a model of solvation, 2 runs (2 atoms): 11 to 13 s each on 4 vCPUs (AMD EPYC).", "def2-TZVPD single points in PySCF, in four functionals in SMD water, and in ωB97M-V also in C-PCM and a vacuum, 10 runs (2 to 26 atoms): 5 to 701 s each on 4 vCPUs (AMD EPYC, Intel Xeon)."]}